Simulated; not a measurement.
{"formula": "Ca3Pd4Zn2", "space_group": "C2/m", "property": "orbital make-up of the electronic states", "method": {"name": "r²SCAN, with Löwdin's projections of the states", "program": "our DFT code", "known_error": "In our tests on 61 crystals, our DFT code and VASP agreed within 0.05 eV on a centre and 1 point on a share nine times in ten, but another choice of orbitals often changes a share by 10 to 60% of itself, and typically moves a centre by 0.1 eV, or by 0.3 for an early metal's d and 0.7 for a metal's p."}, "notes": ["Our DFT code projects the states on free atoms' orbitals, made orthogonal by Löwdin's method, and our own script averages over energy, so counts and shares are approximate.", "A shell's centre is the mean energy of the middle 80% of its filled states, over all its element's atoms, and its marks are the means around their 10% and 90% points. Its count includes its share of the bonds, so a formally empty shell has one too.", "In our tests against measurement (in arXiv:1505.05245 and arXiv:2007.11150), r²SCAN put the d states of Zn and Cd 1.6 to 3.2 eV too high.", "Energies are from the Fermi level, and states are counted down to −12 eV, or −17 for Zn 3d. A shell may have gaps between its marks, so its centre is a mean and needn't be a level. Weight in a distant band can pull a mark far out, and the centre too.", "Densities of states are of both spins, and are converged to about 5%, except beside narrow peaks and in dips. Those at the Fermi level are averaged over about 0.1 eV, so beside a steep edge they take in its tail.", "The empty d shell of Ca is projected on for the shares, and not for the counts.", "The d shell of Ca is wide enough to take in part of the neighbours' states, so its weight at the Fermi level can be too high."], "caution": "Some of these results are doubtful; see the notes after them.", "values": {"filled_shells": {"Pd 4d": {"electrons_per_atom": 9.6, "centre_eV": -3.03, "lower_mark_eV": -4.3, "upper_mark_eV": -1.9}, "Zn 3d": {"electrons_per_atom": 10.0, "centre_eV": -7.3, "lower_mark_eV": -7.4, "upper_mark_eV": -7.0}}, "states_at_the_fermi_level_per_eV_per_atom": 0.37, "mean_states_per_eV_per_atom_in_ranges_from_the_fermi_level": {"−1.5 to 0 eV": 0.32, "−0.3 to 0 eV": 0.35, "0 to 0.3 eV": 0.38, "0 to 1.5 eV": 0.48}, "shares_at_the_fermi_level_percent": {"Ca 3d": 27, "Pd 4d": 17, "the rest": 56}, "states_at_the_fermi_level_per_eV_per_atom_of_its_element": {"Ca 3d": 0.29, "Pd 4d": 0.14, "Zn 3d": 0.008}}, "structure": {"cell": {"a": 10.273, "b": 4.293, "c": 8.586, "beta": 99.28}, "sites": [["Ca", "2a", 0, 0, 0], ["Ca", "4i", 0.3784, 0, 0.6171], ["Pd", "4i", 0.0909, 0, 0.6363], ["Pd", "4i", 0.2751, 0, 0.9123], ["Zn", "4i", 0.3173, 0, 0.2212]], "relaxed_in": "r²SCAN", "starting_structure": "a calculated one from the Alexandria database"}, "ground_state": {"method": "r²SCAN", "program": "our DFT code", "energy_above_hull_meV_per_atom": 37, "magnetic_order": "none"}, "notes_on_the_results": {"notes": ["Within 1.5 eV of the Fermi level the density of states, per eV and atom and averaged over about 0.1 eV, is highest (0.61) at the upper end of that range. Within 1.5 eV of the Fermi level it is lowest (0.28) at −0.90 eV.", "The rest of the states lies in shells that aren't named, such as most elements' outer s, or in no orbital, as between the atoms. At the Fermi level it is so large that the named shells are a poor description. Most metals' empty p shells aren't projected on, so their neighbours' counts and shares take in part of that weight."]}, "run_times": {"this_property": ["Our DFT code, r²SCAN single point with density of states, 2 runs (9 atoms, 405 k-points, 2,312-point k-mesh for the density of states): 41 to 50 s each on 16 vCPUs (AMD EPYC).", "Of these, the runs added for the analysis of the shells (methods run: r²SCAN) used 13 vCPU-minutes.", "Of these, the runs added for the analysis of the Fermi level (methods run: r²SCAN) used 11 vCPU-minutes.", "A calculation may also rest on runs that weren't added for it."]}}